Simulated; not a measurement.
{"formula": "AuCN", "space_group": "P6mm", "property": "piezoelectric response", "method": {"name": "r²SCAN+rVV10, from the Berry phases and stresses of strained cells, the Born charges and the vibrations at Γ, at 0 K, with the response to a field in r²SCAN", "program": "dft", "known_error": "In our tests of r²SCAN on three crystals like wurtzite, d₃₃ was 2 to 20% from the measured one, and a soft crystal's coefficients, or those whose electrons' and atoms' parts largely cancel, can be much further off."}, "notes": ["The coefficients are the independent ones of one domain, in Voigt's notation, with x along a and y in the plane of a and b. e is for a held strain, and d for a free crystal. Both change sign in the inverted crystal.", "The values leave out spin–orbit coupling.", "The remaining notes are on the crystal's structure and ground state.", "With spin–orbit coupling a gap in r²SCAN+rVV10 is usually too narrow, so it needn't be nearer the real one than the gap without."], "caution": "Some of these results are doubtful; see the notes after them.", "structure": {"cell": {"a": 3.325, "c": 5.073}, "sites": [["Au", "1a", 0, 0, 0], ["C", "1a", 0, 0, 0.3804], ["N", "1a", 0, 0, 0.6082]], "relaxed_in": "r²SCAN+rVV10", "starting_structure": "a calculated one from the Materials Project"}, "values": {"largest_longitudinal_e_C_per_m2": 0.92, "largest_longitudinal_d_pC_per_N": null, "largest_shear_d_pC_per_N": null, "size_of_hydrostatic_d_pC_per_N": 1.6, "largest_longitudinal_g_mV_m_per_N": null, "largest_thickness_coupling_k2_percent": 1.9, "largest_shear_thickness_coupling_k2_percent": null, "largest_clamped_film_e31f_C_per_m2": 0.57, "largest_harvesting_figure_GPa": null, "e_C_per_m2": {"e15": -0.05, "e31": -0.05, "e33": 0.92}, "d_pC_per_N": null, "elastic_constants_GPa": {"C11": 35.3, "C12": 14.7, "C13": 15.3, "C33": 773, "C44": 1.9}}, "ground_state": {"method": "r²SCAN+rVV10", "program": "dft", "energy_above_hull_meV_per_atom": 396, "magnetic_order": "none"}, "notes_on_the_results": {"notes": ["Strain coefficients, for a free crystal, as calculated but too unsure to count: d₁₅ = −28.4, d₃₁ = −1.4 and d₃₃ = 1.2 pC/N.", "The longitudinal e is largest in size along c, at +0.92 C/m². Of that, +0.43 comes from the electrons with the atoms held, and +0.49 from the atoms' shifts, which follow the vibration at 2273 cm⁻¹ (55% C and 45% N, by kinetic energy).", "A plate's most nearly longitudinal thickness vibration has a coupling k² of up to 1.9%, with the plate's normal along c. Along it, the static permittivity with the cell held is 6.4, and the stiffness against stretching is 773 GPa. A shear thickness vibration's k² is too unsure to count as a result, since a small error in the forces would change it by more than a quarter.", "In a film that its substrate holds in the plane, the transverse coefficient e₃₁,f, which is the charge on its faces for a stretch in the plane, is up to 0.57 C/m² in size, with the film's normal along any direction 87° from c. With that normal, e₃₁,f is +0.57 C/m² for a stretch along (x, y, z) = (−0.05, 0.00, 1.00) if the normal lies between x and z, against +0.01 for one across that. Of the +0.57, +0.46 comes from the electrons with the atoms held, and +0.11 from the atoms' shifts, to which the vibration at 228 cm⁻¹ (79% N, 11% C and 10% Au, by kinetic energy) gives +0.13. Its square over the permittivity is too unsure to count as a result, since a small error in the forces would change that by more than a quarter.", "The strain coefficients d are too unsure to count one by one, since together they would change by more than a quarter with C₁₁, C₂₂, … C₆₆ each 1 GPa stiffer and the vibrations stiffer by their likely error. Most of that change comes from the elastic constants. So stiffened, the largest longitudinal d would be 7.5 pC/N, a plate's largest voltage coefficient g would be 122 mV m/N and the largest shear coefficient would be 18.6 pC/N. The hydrostatic coefficient, which is the polarisation that an equal pressure on all sides gives, is less sensitive, and is 1.6 pC/N in size. For a field along the polar axis, in whichever sense gives the larger result, the least of the three principal strain coefficients is −1.2 pC/N.", "Without the outer atoms of its molecular groups or complex anions, the crystal is within 0.2 Å of having an inversion centre. So the effect rests on the orientation that those have here.", "Those oversensitive figures came out as follows: the shear k² 2.4%, e₃₁,f²/ε 5.1 GPa, the largest longitudinal d 11.3 pC/N, a plate's largest g 183.0 mV m/N and the largest shear coefficient 28.4 pC/N.", "A run warned that its k-mesh is coarse for the Berry phase, since the states at two neighbouring points overlap by only 0.78. So e and the figures that follow from it may be off, by an amount that we haven't tested.", "The remaining notes are on the crystal's structure and ground state.", "At its size, the gap in r²SCAN+rVV10 is typically 20 to 40% too narrow, by our tests, and can be under half the real one."]}, "run_times": {"this_property": ["r²SCAN+rVV10 finite-difference Γ-point phonons with their ground state (3 atoms, 600 k-points): 20 s on 4 vCPUs (AMD EPYC).", "r²SCAN DFPT permittivity and Born charges with their ground state (3 atoms, 600 k-points, 2,560-point k-mesh for the density and further k-points of its own for the field's response): 19 s on 4 vCPUs (AMD EPYC).", "r²SCAN+rVV10 single point with Berry-phase polarisation, 5 runs (3 atoms, 700 k-points): 5 to 9 s each on 4 vCPUs (AMD EPYC), summing to 31 s.", "Together these used 4.7 vCPU-minutes."]}}